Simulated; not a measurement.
{"formula": "KYTe2", "space_group": "R-3m", "property": "orbital make-up of the electronic states", "method": {"name": "r²SCAN+rVV10, with Löwdin's projections of the states", "program": "our DFT code", "known_error": "In our tests on 61 crystals, our DFT code and VASP agreed within 0.05 eV on a centre and 1 point on a share nine times in ten, but another choice of orbitals often changes a share by 10 to 60% of itself, and typically moves a centre by 0.1 eV, or by 0.3 for an early metal's d and 0.7 for a metal's p."}, "notes": ["Our DFT code projects the states on free atoms' orbitals, made orthogonal by Löwdin's method, and our own script averages over energy, so counts and shares are approximate.", "A shell's centre is the mean energy of the middle 80% of its filled states, over all its element's atoms, and its marks are the means around their 10% and 90% points. Its count includes its share of the bonds, so a formally empty shell has one too.", "Energies are from the valence-band top, and states are counted down to −17 eV. A shell may have gaps between its marks, so its centre is a mean and needn't be a level. Weight in a distant band can pull a mark far out, and the centre too.", "The shares of the highest filled and the lowest empty state are means over any states that are degenerate with them. Those within 0.3 eV can differ, since a flatter band nearby can outweigh that state.", "The rest of the states lies in shells that aren't named, such as most elements' outer s, or in no orbital, as between the atoms. Most metals' empty p shells aren't projected on, so their neighbours' counts and shares take in part of that weight.", "The d shell of Y is wide enough to take in part of the neighbours' states, so its weight in the filled states can be too high.", "These states are calculated without spin–orbit coupling, which would split Te 5p.", "The remaining notes are on the crystal's structure and ground state.", "The gap in r²SCAN+rVV10 is typically 20 to 30% too narrow, by our tests.", "With spin–orbit coupling a gap in r²SCAN+rVV10 is usually too narrow, so it needn't be nearer the real one than the gap without."], "values": {"filled_shells": {"K 3p": {"electrons_per_atom": 6.0, "centre_eV": -13.78, "lower_mark_eV": -13.8, "upper_mark_eV": -13.7}, "Y 4d": {"electrons_per_atom": 1.8, "centre_eV": null, "lower_mark_eV": null, "upper_mark_eV": -1.2}, "Te 5s": {"electrons_per_atom": 1.7, "centre_eV": -10.13, "lower_mark_eV": -10.5, "upper_mark_eV": -9.8}, "Te 5p": {"electrons_per_atom": 4.9, "centre_eV": -1.71, "lower_mark_eV": -2.8, "upper_mark_eV": -0.7}}, "shares_within_0.3_eV_of_the_valence_band_top_percent": {"Te 5p": 95, "Y 4d": 3, "the rest": 2}, "shares_within_0.3_eV_of_the_conduction_band_bottom_percent": {"Y 4d": 79, "Te 5p": 7, "the rest": 14}, "shares_of_the_highest_filled_state_percent": {"Te 5p": 99, "the rest": 1}, "shares_of_the_lowest_empty_state_percent": {"Y 4d": 79, "Te 5p": 6, "the rest": 15}}, "structure": {"cell": {"a": 4.464, "c": 24.301}, "sites": [["K", "3a", 0, 0, 0], ["Y", "3b", 0, 0, 0.5], ["Te", "6c", 0, 0, 0.2373]], "relaxed_in": "r²SCAN+rVV10", "starting_structure": "a calculated one from the Materials Project"}, "ground_state": {"method": "r²SCAN+rVV10", "program": "our DFT code", "energy_above_hull_meV_per_atom": 0, "magnetic_order": "none"}, "notes_on_the_results": {"notes": ["Part of Y 4d lies far down, among the s bands, which pull its lower mark down to −8.6 eV, and can pull its centre too, which comes out at −2.40 eV, so neither is given as a value.", "The highest energy at which K 3p holds most of the states is −13.72 eV, and the next band begins 2.85 eV above that."]}, "run_times": {"this_property": ["Our DFT code, r²SCAN+rVV10 single point with density of states (4 atoms, 7×7×7 k-mesh, 15×15×15 k-mesh for the density of states): 10 s on 16 vCPUs (AMD EPYC)."]}}